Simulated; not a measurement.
{"formula": "PuAl2", "space_group": "Fd-3m", "property": "optical response and colour of a metal", "method": {"name": "r²SCAN", "program": "dft", "known_error": "In our tests on 21 metals, its reflectance near 633 nm missed the measured one by 4 percentage points in the median, but by 19 to 28 in copper, TiN and AuAl₂, and in an earlier test by 38 in VN."}, "notes": ["The spectrum is that of independent particles, without local fields or spin–orbit coupling. The free electrons' damping isn't calculated, but taken as 0.1 eV. The transitions between bands are smeared by 0.1 eV, and their lifetimes, which would smooth peaks and dips, are left out.", "A reflectance is a flat surface's at normal incidence, and the colour is that of its mirror reflection in daylight. They and ε are means over polarisations. The film is free-standing and has that mean ε, and the sunlight is AM1.5G. The sphere is far smaller than the wavelength, and a value for a range is a mean over photon energy. The dip is the lowest clear local minimum from 390 to 750 nm, and its place is only rough.", "These are the figures of the magnetic order that is given, and can change much with that order. The plasma energy and colour can be far off if the moments are false. Correlation, which makes the electrons of a narrow f band heavier, is left out, so the real plasma energies are probably lower. r²SCAN misplaces the f levels of Pu, so the transitions from or to them are unreliable.", "The lowest plasmon is taken as the first energy at which ε₁ rises through zero with an ε₂ under 2, or under 5 if that zero is sharp. The strongest peak of energy loss can lie far higher. Over 8 eV ε₁ often grazes zero, so the plasmon can be many eV wide, and another zero could have counted. Its energy hasn't been tested against measurement.", "The remaining notes are on the crystal's structure and ground state.", "A partly filled 5f shell has several states in r²SCAN, and a calculation can end in one that is up to 0.1 eV per atom above the lowest, with another gap and another ranking of the magnetic orders. In our tests, r²SCAN's volumes for metals with moments on plutonium ran from 6% too small to 10% too large.", "The ground state's moments on plutonium are the spins alone, without the orbital moments that spin–orbit coupling brings. The real moments on plutonium, and their order, may be quite different, and in many such metals they vanish.", "DFT can miss strong correlation in the 5f bands of plutonium, so the real states at the Fermi level may be quite different.", "r²SCAN can give a metal moments that are too large, or that the real one lacks, and can choose the wrong order."], "caution": "The crystal's structure or ground state is in some doubt; see the notes after the results.", "values": {"unscreened_plasma_energy_of_free_electrons_eV": 4.15, "lowest_plasmon_eV": 14.29, "interband_onset_eV": null, "reflectance_percent": {"450 nm": 55, "550 nm": 53, "633 nm": 55, "650 nm": 56}, "permittivity_at_633_nm": {"ε1": -1.1, "ε2": 21}, "dip_in_reflectance": {"wavelength_nm": 510, "reflectance_percent": 50}, "interband_ε2": {"0.5 eV": 80, "0.75 eV": 53, "1 eV": 38, "1.25 eV": 34, "1.5 eV": 26, "2 eV": 20, "3 eV": 18, "5 eV": 8.9}, "plasmonic_quality_−ε1/ε2_at_633_nm": 0.06, "colour_CIELAB": {"L*": 78, "a*": 4, "b*": -2, "C*": 4}, "sunlight_absorbed_by_an_opaque_piece_percent": 40, "daylight_through_a_10_nm_film_percent": 23, "absorption_of_a_small_sphere_in_water_um2_per_um3": {"400 to 700 nm": 13, "700 to 1350 nm": 5.0}, "mean_interband_ε2_from_800_to_2500_nm": 43}, "structure": {"origin_choice": 2, "cell": {"a": 7.832}, "sites": [["Pu", "8a", 0.125, 0.125, 0.125], ["Al", "16d", 0.5, 0.5, 0.5]], "relaxed_in": "r²SCAN", "starting_structure": "a calculated one from the Materials Project"}, "ground_state": {"method": "r²SCAN", "program": "dft", "energy_above_hull_meV_per_atom": 0, "magnetic_order": "ferromagnetic"}, "notes_on_the_results": {"notes": ["The mean ε₁ first rises through zero at 2.30 eV, but with an ε₂ of 18 that is too damped to count as a plasmon. The lowest zero that is sharp, or has little loss, is the plasmon at 14.29 eV.", "The mean ε₂ of the transitions between bands is already over 1 at 0.3 eV, the lowest energy that is looked at, so no onset is given. A clear window, in which it stays under 1 just above the plasmon, is looked for only where the plasmon lies under 5 eV.", "The absorption of a small sphere of it in water has no strong, clear peak between 0.5 and 5 eV, but rises to 60 μm² per μm³ by 5 eV. The sphere's plasmon needs ε₁ near −3.5 and a small ε₂.", "The remaining notes are on the crystal's structure and ground state.", "Spin–orbit coupling takes the ground state's density of states at the Fermi level from 0.64 to 1.01 per eV per atom. So large a change may come from a sharp peak, and is then unreliable."]}, "run_times": {"this_property": ["r²SCAN single point with independent-particle optics (6 atoms, 9×9×9 k-mesh, 60 empty bands, spin-polarised): 2.1 min on 4 vCPUs (AMD EPYC)."]}}